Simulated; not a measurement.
{"material": "amorphous Be₀.₉Zr₀.₁O₁.₁ on GaN", "family": "amorphous insulators on GaN and silicon carbide", "design": {"channel": "GaN", "host": "Be", "guest": "Zr", "share": 0.1, "nitrogen": 0}, "what": "one cell of amorphous Be₀.₉Zr₀.₁O₁.₁", "formula": "Be60Zr7O74", "method": "Quenched from the melt with the learned potential PET-MAD, which also gave the vibrations, and relaxed with its cell in r²SCAN (our DFT code). The gap with vibrations is from one snapshot, so its difference from the gap at rest is noisy. A gap is at Γ. It passes over one filled level for every 20 anions, and up to as many empty ones that are spread over fewer than ten atoms. The optical permittivity is from r²SCAN in VASP.", "check_against_measurements": {"summary": "Barriers for holes were compared with 18 photoemission values from three groups, mostly of simple oxides on GaN. A change of insulator within one group's values was 0.63 eV off, against 1.03 eV for predicting no change, but among the metal oxides alone it was hardly better than predicting no change. Barriers for electrons failed the same check (1.6 eV off, no better than no change), and oxynitrides, the interface's own dipole and the other properties are unchecked.", "properties": {"barrier for holes": {"bar": "missed, with an error in a change of 0.63 eV, where 0.5 was allowed and predicting no change gives 1.03", "least_change_taken_as_resolved": "0.65 eV"}}, "failed": {"barrier for electrons": "an error in a change of 1.63 eV, against a bar of 0.50 and 1.60 for predicting no change"}}, "known_limit": "Against 12 measured cases on GaN and SiC, ten of this method's conduction edges were within about 0.8 eV, as often high as low. MgO's was about 3 eV too low, and that of an oxide of Al and Ti 1.5 eV too high. So a change in the barrier for electrons between insulators was no better than predicting none.", "caveats": ["By our own rule, a cell is partly crystallised if its cations' strongest Bragg peak is over half a perfect crystal's. Glassy ones have 0.15 to 0.4 of it, and some lie between.", "The hybrid's gaps of these glasses can miss those of real films by about 2 eV either way. Silica's is 9.9 eV against a measured 8.9 (Afanas'ev and Stesmans, 2000), and MgO's barriers on GaN are 2.3 eV for holes and 0.1 for electrons, against a measured 1.2 and 2.8 (Supardan and colleagues, 2019)."], "quench_ps": 15.3, "partly_crystallised": false, "density_g_cm3": 2.895, "optical_permittivity_zz": 2.953, "gap_ev": {"r2scan": 5.186, "hse06": 6.39, "dielectric_dependent_pbe0": 8.085, "dielectric_dependent_pbe0_with_vibrations": 7.638}, "cations": {"Be": {"anions_around": 3.483, "median_bond_angstrom": 1.584}, "Zr": {"anions_around": 6.571, "median_bond_angstrom": 2.153}}, "largest_force_left_ev_angstrom": 0.034, "structure_from_learned_potential": {"lattice_angstrom": [[11.077, 0.0, 0.0], [0.0, 11.077, 0.0], [0.0, 0.0, 11.077]], "sites_fractional": [["O", 0.3675, 0.2623, 0.8872], ["O", 0.778, 0.7086, 0.1636], ["O", 0.1684, 0.0056, 0.1779], ["Be", 0.5427, 0.7073, 0.2339], ["O", 0.813, 0.3112, 0.6308], ["O", 0.5089, 0.2106, 0.4543], ["O", 0.9705, 0.1993, 0.4728], ["O", 0.0108, 0.8326, 0.1989], ["O", 0.6152, 0.7454, 0.7363], ["O", 0.2564, 0.19, 0.0925], ["Be", 0.3717, 0.6889, 0.5516], ["O", 0.3587, 0.5912, 0.4487], ["Be", 0.586, 0.3856, 0.7464], ["Be", 0.9849, 0.2389, 0.9447], ["Be", 0.0448, 0.747, 0.3119], ["Be", 0.4978, 0.3155, 0.5519], ["Zr", 0.047, 0.9379, 0.0361], ["Be", 0.8503, 0.0908, 0.0235], ["Zr", 0.9552, 0.5918, 0.5697], ["Be", 0.4295, 0.7027, 0.0306], ["Be", 0.4228, 0.9298, 0.5263], ["Be", 0.2591, 0.7022, 0.2156], ["Be", 0.6755, 0.9463, 0.2382], ["O", 0.7735, 0.2032, 0.091], ["Be", 0.0257, 0.0066, 0.7109], ["Be", 0.8828, 0.9774, 0.3514], ["Be", 0.1526, 0.8555, 0.851], ["O", 0.5049, 0.3792, 0.2505], ["Be", 0.9878, 0.1921, 0.3091], ["O", 0.2187, 0.9886, 0.9532], ["Be", 0.0384, 0.4571, 0.0068], ["Be", 0.6459, 0.5187, 0.5582], ["O", 0.1871, 0.3267, 0.4933], ["O", 0.6093, 0.0757, 0.7025], ["O", 0.919, 0.5059, 0.9591], ["O", 0.1286, 0.8848, 0.3907], ["Be", 0.501, 0.5628, 0.4321], ["O", 0.5896, 0.8198, 0.3032], ["O", 0.9174, 0.5073, 0.7249], ["Zr", 0.7586, 0.4174, 0.9713], ["O", 0.3156, 0.6542, 0.0984], ["Be", 0.9511, 0.8002, 0.7603], ["Be", 0.6572, 0.1516, 0.4087], ["O", 0.6419, 0.9823, 0.1039], ["O", 0.6753, 0.8084, 0.9416], ["O", 0.4814, 0.3104, 0.6864], ["O", 0.9846, 0.1076, 0.9867], ["O", 0.1469, 0.5521, 0.5984], ["O", 0.6302, 0.0417, 0.3296], ["O", 0.5871, 0.5896, 0.3052], ["Be", 0.0715, 0.2642, 0.5463], ["Be", 0.3775, 0.3928, 0.2087], ["Be", 0.9253, 0.3586, 0.7224], ["Be", 0.7711, 0.2903, 0.2078], ["O", 0.7153, 0.4231, 0.1493], ["O", 0.32, 0.8218, 0.5298], ["Be", 0.259, 0.8332, 0.4021], ["Be", 0.2679, 0.5264, 0.0649], ["Be", 0.905, 0.5811, 0.8428], ["O", 0.7422, 0.1032, 0.52], ["Be", 0.0703, 0.9462, 0.5011], ["Be", 0.5376, 0.6288, 0.6838], ["Be", 0.894, 0.8209, 0.5185], ["O", 0.8003, 0.8888, 0.2873], ["Zr", 0.7619, 0.1745, 0.7542], ["Be", 0.6661, 0.1324, 0.0315], ["O", 0.9282, 0.958, 0.4854], ["O", 0.6132, 0.5094, 0.6958], ["O", 0.9753, 0.7688, 0.6254], ["Be", 0.2646, 0.5608, 0.7221], ["O", 0.5699, 0.9085, 0.5361], ["Be", 0.6459, 0.0216, 0.5819], ["O", 0.8691, 0.714, 0.8271], ["O", 0.4336, 0.7576, 0.9023], ["O", 0.3004, 0.1644, 0.3406], ["Be", 0.5599, 0.792, 0.8594], ["Be", 0.2716, 0.0379, 0.0767], ["O", 0.9089, 0.08, 0.6877], ["Be", 0.1608, 0.6556, 0.9491], ["Be", 0.2234, 0.2804, 0.3596], ["O", 0.1304, 0.9902, 0.6157], ["O", 0.5458, 0.687, 0.1002], ["O", 0.4212, 0.979, 0.3857], ["O", 0.6936, 0.2816, 0.3501], ["O", 0.1153, 0.2346, 0.2587], ["O", 0.8893, 0.2899, 0.8546], ["O", 0.5655, 0.6557, 0.5317], ["Be", 0.8863, 0.0909, 0.5439], ["Be", 0.3825, 0.9247, 0.257], ["O", 0.4345, 0.0351, 0.8515], ["Be", 0.3664, 0.3293, 0.7669], ["O", 0.5498, 0.4291, 0.4809], ["O", 0.9973, 0.4697, 0.4383], ["Be", 0.1647, 0.4023, 0.6436], ["Be", 0.4536, 0.1578, 0.9153], ["O", 0.2729, 0.4035, 0.2988], ["O", 0.274, 0.4209, 0.7264], ["Be", 0.2181, 0.1358, 0.2325], ["Be", 0.7255, 0.9326, 0.9923], ["Be", 0.4117, 0.1215, 0.4004], ["Zr", 0.8474, 0.3511, 0.4442], ["Be", 0.5582, 0.3289, 0.3693], ["O", 0.7592, 0.7848, 0.5232], ["O", 0.7768, 0.5306, 0.4878], ["Be", 0.3353, 0.7305, 0.7997], ["Be", 0.0744, 0.953, 0.2709], ["O", 0.2265, 0.642, 0.8294], ["O", 0.6995, 0.5862, 0.9382], ["Be", 0.1317, 0.2597, 0.1214], ["Be", 0.5614, 0.9329, 0.3896], ["Be", 0.6028, 0.4714, 0.218], ["O", 0.0257, 0.9098, 0.8131], ["O", 0.2703, 0.8656, 0.7711], ["O", 0.1392, 0.5424, 0.0242], ["O", 0.8957, 0.2963, 0.2764], ["Zr", 0.7472, 0.7038, 0.3532], ["O", 0.0524, 0.3219, 0.6694], ["Be", 0.5137, 0.0382, 0.0951], ["O", 0.389, 0.6484, 0.6863], ["Be", 0.7307, 0.7065, 0.8505], ["O", 0.6589, 0.3203, 0.846], ["Be", 0.6329, 0.78, 0.5859], ["O", 0.0577, 0.3229, 0.0265], ["O", 0.8595, 0.9267, 0.0539], ["O", 0.1141, 0.7829, 0.9678], ["O", 0.3946, 0.988, 0.1356], ["O", 0.3777, 0.019, 0.6235], ["Be", 0.6802, 0.6929, 0.05], ["O", 0.9356, 0.7169, 0.4029], ["O", 0.5294, 0.1598, 0.0292], ["Be", 0.262, 0.9342, 0.6422], ["O", 0.1512, 0.6513, 0.2966], ["Be", 0.8618, 0.8307, 0.1672], ["Be", 0.32, 0.9632, 0.8639], ["O", 0.3408, 0.412, 0.076], ["O", 0.9702, 0.0534, 0.2817], ["Be", 0.3237, 0.2899, 0.0144], ["Be", 0.4723, 0.0511, 0.7196], ["O", 0.7443, 0.0689, 0.9196], ["O", 0.3243, 0.803, 0.2818], ["Zr", 0.1929, 0.5125, 0.4147]]}, "structure_after_r2scan": {"lattice_angstrom": [[11.246, -0.052, -0.076], [-0.052, 10.973, 0.097], [-0.076, 0.097, 10.986]], "sites_fractional": [["O", 0.3689, 0.2634, 0.8892], ["O", 0.7751, 0.7065, 0.1673], ["O", 0.1656, 0.0045, 0.1754], ["Be", 0.5489, 0.7039, 0.231], ["O", 0.8148, 0.3124, 0.6289], ["O", 0.5088, 0.2084, 0.4528], ["O", 0.969, 0.1992, 0.4727], ["O", 0.0063, 0.8303, 0.201], ["O", 0.6157, 0.7439, 0.7359], ["O", 0.2542, 0.1902, 0.0925], ["Be", 0.3631, 0.6887, 0.5515], ["O", 0.3598, 0.5915, 0.4485], ["Be", 0.584, 0.3811, 0.7473], ["Be", 0.9854, 0.2401, 0.9431], ["Be", 0.0353, 0.7351, 0.3061], ["Be", 0.4977, 0.3119, 0.5507], ["Zr", 0.0418, 0.9352, 0.0358], ["Be", 0.8507, 0.0908, 0.0243], ["Zr", 0.9633, 0.5916, 0.5705], ["Be", 0.4303, 0.7013, 0.0315], ["Be", 0.4227, 0.9284, 0.5263], ["Be", 0.2552, 0.7047, 0.2148], ["Be", 0.6742, 0.9434, 0.2385], ["O", 0.7752, 0.203, 0.09], ["Be", 0.0267, 0.011, 0.7131], ["Be", 0.8836, 0.9772, 0.3505], ["Be", 0.1591, 0.8709, 0.859], ["O", 0.5037, 0.3781, 0.2485], ["Be", 0.9869, 0.1933, 0.3073], ["O", 0.2194, 0.9895, 0.948], ["Be", 0.0373, 0.4597, 0.0096], ["Be", 0.6476, 0.5175, 0.5579], ["O", 0.1837, 0.325, 0.4951], ["O", 0.6105, 0.0762, 0.6995], ["O", 0.9181, 0.5062, 0.9627], ["O", 0.1302, 0.8969, 0.3947], ["Be", 0.501, 0.5627, 0.4324], ["O", 0.5879, 0.8185, 0.3018], ["O", 0.9165, 0.5102, 0.7266], ["Zr", 0.7591, 0.4143, 0.9712], ["O", 0.3186, 0.6544, 0.103], ["Be", 0.9544, 0.8019, 0.7632], ["Be", 0.6608, 0.1496, 0.4046], ["O", 0.6411, 0.9792, 0.102], ["O", 0.6756, 0.8076, 0.9405], ["O", 0.4798, 0.3046, 0.6865], ["O", 0.9835, 0.1075, 0.9878], ["O", 0.1496, 0.5537, 0.5968], ["O", 0.6286, 0.041, 0.3262], ["O", 0.5883, 0.5869, 0.3058], ["Be", 0.068, 0.2635, 0.5482], ["Be", 0.3767, 0.3922, 0.2096], ["Be", 0.9251, 0.3604, 0.7232], ["Be", 0.77, 0.2904, 0.2074], ["O", 0.7118, 0.4215, 0.1479], ["O", 0.317, 0.8227, 0.53], ["Be", 0.2544, 0.8403, 0.4023], ["Be", 0.2662, 0.528, 0.0672], ["Be", 0.9022, 0.583, 0.845], ["O", 0.7433, 0.1007, 0.5177], ["Be", 0.0701, 0.9526, 0.5036], ["Be", 0.5386, 0.6269, 0.6818], ["Be", 0.8948, 0.8213, 0.5207], ["O", 0.7987, 0.8893, 0.2883], ["Zr", 0.7633, 0.1733, 0.7526], ["Be", 0.6679, 0.1311, 0.031], ["O", 0.9295, 0.9587, 0.4862], ["O", 0.6121, 0.5062, 0.6963], ["O", 0.9777, 0.7692, 0.6282], ["Be", 0.2706, 0.5588, 0.7256], ["O", 0.5686, 0.9068, 0.5359], ["Be", 0.6463, 0.02, 0.5804], ["O", 0.8682, 0.7176, 0.8293], ["O", 0.4353, 0.7602, 0.9022], ["O", 0.2968, 0.1615, 0.3437], ["Be", 0.5609, 0.7902, 0.8586], ["Be", 0.2689, 0.0381, 0.0745], ["O", 0.9085, 0.0788, 0.6886], ["Be", 0.1621, 0.6565, 0.9474], ["Be", 0.222, 0.2782, 0.3621], ["O", 0.1306, 0.9978, 0.6193], ["O", 0.5479, 0.6803, 0.0972], ["O", 0.4224, 0.9781, 0.3835], ["O", 0.6937, 0.2819, 0.3487], ["O", 0.1146, 0.2353, 0.2586], ["O", 0.8886, 0.2901, 0.854], ["O", 0.5722, 0.6532, 0.5296], ["Be", 0.8854, 0.0896, 0.5438], ["Be", 0.3796, 0.9257, 0.2551], ["O", 0.4376, 0.0391, 0.8504], ["Be", 0.3672, 0.3264, 0.7651], ["O", 0.5503, 0.427, 0.4808], ["O", 0.9983, 0.4696, 0.4372], ["Be", 0.1653, 0.4009, 0.6433], ["Be", 0.4579, 0.1616, 0.9158], ["O", 0.275, 0.4028, 0.3009], ["O", 0.276, 0.4181, 0.7239], ["Be", 0.2153, 0.1342, 0.2333], ["Be", 0.7249, 0.9316, 0.9922], ["Be", 0.4102, 0.1205, 0.4013], ["Zr", 0.8481, 0.353, 0.4422], ["Be", 0.5594, 0.3271, 0.3687], ["O", 0.7606, 0.7879, 0.5257], ["O", 0.7768, 0.5308, 0.4855], ["Be", 0.3364, 0.7323, 0.8002], ["Be", 0.0733, 0.9537, 0.2723], ["O", 0.2332, 0.6382, 0.8326], ["O", 0.7018, 0.5846, 0.9363], ["Be", 0.1321, 0.2603, 0.12], ["Be", 0.5596, 0.9318, 0.3877], ["Be", 0.6017, 0.4709, 0.2156], ["O", 0.0277, 0.913, 0.817], ["O", 0.2715, 0.8677, 0.772], ["O", 0.138, 0.5454, 0.0292], ["O", 0.8947, 0.2977, 0.2745], ["Zr", 0.7448, 0.7011, 0.3599], ["O", 0.0508, 0.3246, 0.6705], ["Be", 0.5146, 0.0375, 0.0951], ["O", 0.3912, 0.6483, 0.6858], ["Be", 0.7309, 0.7081, 0.8489], ["O", 0.6602, 0.3154, 0.8449], ["Be", 0.6347, 0.7792, 0.5858], ["O", 0.06, 0.324, 0.0228], ["O", 0.8577, 0.925, 0.0544], ["O", 0.1194, 0.7842, 0.9698], ["O", 0.3936, 0.9889, 0.1316], ["O", 0.3796, 0.0215, 0.6201], ["Be", 0.6813, 0.6889, 0.0492], ["O", 0.9345, 0.715, 0.4054], ["O", 0.5341, 0.1616, 0.0304], ["Be", 0.2615, 0.9404, 0.6431], ["O", 0.1471, 0.6507, 0.2956], ["Be", 0.8579, 0.8295, 0.1698], ["Be", 0.3257, 0.9646, 0.8649], ["O", 0.338, 0.4128, 0.0757], ["O", 0.9695, 0.0535, 0.2783], ["Be", 0.3212, 0.2908, 0.0138], ["Be", 0.4744, 0.0555, 0.7168], ["O", 0.7452, 0.0681, 0.9195], ["O", 0.3139, 0.8083, 0.2815], ["Zr", 0.1939, 0.511, 0.4136]]}, "run_times": ["r²SCAN and HSE06 on the channel's crystal in our DFT code (4 atoms): 11 s on 16 vCPUs (Intel Xeon).", "melt, quench and vibrations of the glass with PET-MAD, 6 runs (141 atoms): 2,813 to 4,764 s each on 4 vCPUs (AMD EPYC).", "r²SCAN relaxation of the glass in our DFT code, 6 runs (141 atoms): 96 to 371 s each on 16 vCPUs (AMD EPYC, Intel Xeon).", "levels of the glass in our DFT code, once with HSE06 and twice with dielectric-dependent PBE0, 6 runs (141 atoms): 132 to 295 s each on 16 vCPUs (AMD EPYC, Intel Xeon).", "melt and quench of the insulator on the channel with PET-MAD, 10 runs (324 atoms): 792 to 4,879 s each on 16 vCPUs (AMD EPYC, Intel Xeon).", "r²SCAN relaxation of the stack in our DFT code, 10 runs (414 atoms): 320 to 986 s each on 16 vCPUs (AMD EPYC, Intel Xeon)."]}